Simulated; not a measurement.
{"formula": "GdPt2", "space_group": "Fd-3m", "property": "relaxed structure and ground state", "method": {"name": "revPBE", "program": "dft", "in_general": "The crystal is relaxed with density functional theory in a plane-wave PAW code, using revPBE, a GGA functional, with spin. DFT starts from a learned potential's guess (PET-MAD or PET-OMat) where that lies near the starting structure, and from the starting structure too where the guess goes far. A few collinear magnetic orders are tried wherever a moment survives, and the relaxation keeps the starting symmetry unless such an order lowers it. All this is at 0 K, for perfectly ordered crystals, without zero-point energy, spin–orbit coupling, a Hubbard U or long-range dispersion forces."}, "structure": {"origin_choice": 2, "cell": {"a": 7.766}, "sites": [["Gd", "8a", 0.125, 0.125, 0.125], ["Pt", "16d", 0.5, 0.5, 0.5]], "relaxed_in": "revPBE", "starting_structure": "a measured one from the Crystallography Open Database", "before_relaxation": {"space_group": "Fd-3m", "origin_choice": 2, "cell": {"a": 7.634}, "sites": [["Gd", "8a", 0.125, 0.125, 0.125], ["Pt", "16d", 0.5, 0.5, 0.5]]}}, "values": {"volume_Å3_per_atom": 19.52, "density_g_per_cm3": 15.53, "formation_energy_eV_per_atom": -1.083, "band_gap_eV": 0.0, "magnetic_order": "antiferromagnetic", "net_spin_moment_μB_per_formula_unit": 0.0, "largest_atomic_spin_moment_μB": 6.95}, "measured": ["Measured at an unlisted temperature: a = 7.634 Å (Journal of Physics F 6, 1125, 1976; COD 1522996). The relaxed volume is 5.3% larger."], "notes_on_the_results": {"notes": ["Relaxed GdPt₂: space group Fd-3m, 6 atoms in the primitive cell, 19.52 Å³ per atom, 15.53 g/cm³", "Neighbours: Gd has 12 Pt at 3.22 Å and 4 Gd at 3.36 Å. Pt has 6 Pt at 2.75 Å and 6 Gd at 3.22 Å [icosahedron].", "Formation energy: −1.083 eV per atom, from ferromagnetic hcp Gd (space group P6_3/mmc) and fcc Pt (space group Fm-3m).", "Magnetism: undecided, since the lowest states are too close to rank with confidence. One has a net moment of 7.0 μB per formula unit, and the results here are for another, which is antiferromagnetic, with no net moment. Spins are opposed in 3/4 of the Gd–Gd pairs at 3.36 Å. The spins form (111) layers 1.1 to 3.4 Å apart, two up and two down. The moments within atomic spheres, whose radii are about 0.4 of each atom's shortest bond and so grow with it, are Gd ±6.95 μB.", "This is the lowest state found from five collinear starts. On the structure relaxed from parallel spins, rougher runs with fewer k-points give the states these energies in meV per Gd, by the share of Gd–Gd pairs that are opposed: this order (3/4 at 3.36 Å), −1.7; all at 3.36 Å, −0.7; half at 3.36 Å, −0.6; 1/4 at 3.36 Å, 0.0; parallel, 0. With the full k-points, and relaxed only where that promised a gain, this state lies 1.8 meV per Gd below parallel spins. This order promised next to none, so its structure is the one to which the parallel start relaxed.", "Band gap (revPBE): none, so it is a metal. The density of states at the Fermi level, averaged over about 0.1 eV, is 0.50 per eV per atom."]}, "run_times": {"this_calculation": ["revPBE single point, 10 runs (spin-polarised): from 5 s (6 atoms, 432 k-points, light settings) to 20 s (12 atoms, 216 k-points, light settings) on 4 vCPUs, summing to 1.9 min.", "revPBE single point (12 atoms, 512 k-points, spin-polarised): 11 s on 16 vCPUs (AMD EPYC).", "revPBE relaxation (6 atoms, 7×7×7 k-mesh, spin-polarised, 5 steps): 14 s on 4 vCPUs (Intel Xeon).", "revPBE single point with band energies (12 atoms, 512 k-points, bands at 98 k-points, spin-polarised): 30 s on 16 vCPUs (Intel Xeon).", "Together these used 19 vCPU-minutes."]}}